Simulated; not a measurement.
{"formula": "Na2S·5H2O", "space_group": "Cmcm", "property": "spin–orbit splittings at the band edges", "method": {"name": "r²SCAN with spin–orbit coupling", "program": "dft", "known_error": "In our tests on 11 semiconductors with no atom heavier than tellurium, r²SCAN's split-off energies were typically 5% under the measured ones (in Carrier and Wei, arXiv:cond-mat/0403409), while its gaps are usually too narrow, and its spin splittings have had only one test against measurement (Sakano et al., arXiv:1205.3005)."}, "notes": ["The bands, and so the gap, were made self-consistent with spin–orbit coupling, with no atom moved.", "The crystal has an inversion, which with time reversal keeps every level twofold, so no band's spins are split.", "Coordinates of k are in the reciprocal axes of the conventional cell.", "The remaining notes are on the crystal's structure and ground state.", "The gap in r²SCAN+rVV10 is typically 20 to 30% too narrow, by our tests."], "values": {"r²SCAN_gap_without_the_coupling_eV": 4.02, "r²SCAN_gap_with_the_coupling_eV": 4.02, "valence_top_at": "near k = (0.08, 0, 0.08)", "conduction_bottom_at": "Γ", "valence_spin_splitting_meV": 0, "valence_spin_splitting_coefficient_α_eV_Å": 0, "conduction_spin_splitting_meV": 0, "conduction_spin_splitting_coefficient_α_eV_Å": 0}, "structure": {"cell": {"a": 6.375, "b": 12.357, "c": 8.562}, "sites": [["Na", "4a", 0, 0, 0], ["Na", "4c", 0, 0.4546, 0.25], ["O", "4c", 0, 0.0919, 0.25], ["O", "16h", 0.2404, 0.3774, 0.074], ["H", "8g", 0.1237, 0.1386, 0.25], ["H", "16h", 0.1725, 0.3512, 0.5218], ["H", "16h", 0.1863, 0.1848, 0.6206], ["S", "4c", 0, 0.6867, 0.25]], "relaxed_in": "r²SCAN+rVV10", "starting_structure": "a measured one from the Crystallography Open Database"}, "ground_state": {"method": "r²SCAN+rVV10", "program": "dft", "energy_above_hull_meV_per_atom": 0, "magnetic_order": "none"}, "notes_on_the_results": {"notes": ["Without the coupling, neither edge is a threefold level that lies clear of the other bands, so no split-off energy is given."]}, "run_times": {"this_property": ["r²SCAN single point (36 atoms, 36 k-points): 9 s on 4 vCPUs (AMD EPYC).", "r²SCAN single point (36 atoms, 144 k-points): 8 s on 16 vCPUs (AMD EPYC).", "r²SCAN single point with band energies (36 atoms, 36 k-points, bands at 48 k-points): 8 s on 16 vCPUs (AMD EPYC).", "r²SCAN single point with band energies (36 atoms, 36 k-points, bands at 8 k-points): 10 s on 4 vCPUs (AMD EPYC).", "r²SCAN+SOC single point with band energies (36 atoms, 36 k-points, with a search for the band edges over many further k-points): 17 s on 16 vCPUs (AMD EPYC).", "Together these used 10 vCPU-minutes."]}}